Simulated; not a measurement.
{"formula": "K4Na2Fe(HF2)3F6", "space_group": "P2", "property": "electric field gradients and quadrupole couplings", "method": {"name": "r²SCAN+U (U = 2.5 eV on Fe)", "program": "dft", "known_error": "In our tests on 74 crystals, none a known magnet or with a U, 83 quadrupole couplings lay typically 10% from the measured ones, but small ones can be far off, and in four salts with nearly degenerate d orbitals Fe's Mössbauer splittings were mostly 1.6 to 3 times too large."}, "notes": ["The gradients are for atoms at rest. Vzz is the tensor's principal value of largest size. A coupling is the size of eQVzz/h, for the isotope's tabulated quadrupole moment Q (Stone, IAEA, INDC(NDS)-0833, 2021). A site's number counts its element's sites in the structure's order.", "The gradients are those of the magnetic state, whose order, uneven filling of the orbitals or slight distortion can give a site a gradient or an asymmetry that the structure's symmetry forbids. Where it makes a site's atoms differ, the largest is given. An NQR line leaves out the hyperfine field of that order, which would split it.", "Our tests had no ²H.", "The remaining notes are on the crystal's structure and ground state.", "In our tests on five chlorides and bromides, the gap in r²SCAN with a U was up to 1.5 eV too narrow. We have tested no fluoride, whose gap may be several eV too narrow.", "r²SCAN+U can choose the wrong magnetic order, or give one to a crystal that really has none."], "caution": "Some of these results are doubtful; see the notes after them.", "values": {"sites": {"K1": {"Vzz_1e21_V_per_m2": 0.91, "asymmetry": 0.13, "isotope": "39K", "quadrupole_coupling_size_MHz": 1.33, "highest_NQR_line_MHz": 0.667}, "K2": {"Vzz_1e21_V_per_m2": 0.98, "asymmetry": 0.8, "isotope": "39K", "quadrupole_coupling_size_MHz": 1.43, "highest_NQR_line_MHz": 0.79}, "Na1": {"Vzz_1e21_V_per_m2": -0.33, "asymmetry": 0.68, "Vzz_axis": "at 52° to its shortest bond (to F)", "isotope": "23Na", "quadrupole_coupling_size_MHz": 0.837, "highest_NQR_line_MHz": 0.45}, "Na2": {"Vzz_1e21_V_per_m2": 0.176, "asymmetry": 0.28, "Vzz_axis": "at 47° to its shortest bond (to F)", "isotope": "23Na", "quadrupole_coupling_size_MHz": 0.444, "highest_NQR_line_MHz": 0.225}, "Fe": {"Vzz_1e21_V_per_m2": 0.38, "asymmetry": 0.12}, "H1": {"Vzz_1e21_V_per_m2": 0.67, "asymmetry": 0.14, "isotope": "2H", "quadrupole_coupling_size_MHz": 0.046, "highest_NQR_line_MHz": 0.036}, "H2": {"Vzz_1e21_V_per_m2": 0.75, "asymmetry": 0.04, "isotope": "2H", "quadrupole_coupling_size_MHz": 0.052, "highest_NQR_line_MHz": 0.039}, "F1": {"Vzz_1e21_V_per_m2": 5.82, "asymmetry": 0.1}, "F2": {"Vzz_1e21_V_per_m2": 5.7, "asymmetry": 0.04}, "F3": {"Vzz_1e21_V_per_m2": 5.69, "asymmetry": 0.03}, "F4": {"Vzz_1e21_V_per_m2": 11.3, "asymmetry": 0.03}, "F5": {"Vzz_1e21_V_per_m2": 11.2, "asymmetry": 0.1}, "F6": {"Vzz_1e21_V_per_m2": 10.1, "asymmetry": 0.09}}}, "structure": {"cell": {"a": 5.8, "b": 5.936, "c": 8.403, "beta": 94.08}, "sites": [["K", "2e", 0.0661, 0, 0.7619], ["K", "2e", 0.4795, 0.4865, 0.2656], ["Na", "1a", 0, 0.5109, 0], ["Na", "1d", 0.5, 0.9872, 0.5], ["Fe", "1b", 0, 0.4903, 0.5], ["H", "1c", 0.5, 0.2629, 0], ["H", "2e", 0.3618, 0.893, 0.1283], ["F", "2e", -0.0005, 0.4892, 0.7315], ["F", "2e", 0.237, 0.719, 0.5135], ["F", "2e", 0.2372, 0.2587, 0.5119], ["F", "2e", 0.2511, 0.7947, 0.0381], ["F", "2e", 0.3038, 0.2797, 0.9844], ["F", "2e", 0.4614, 0.9775, 0.2361]], "relaxed_in": "r²SCAN+U (U = 2.5 eV on Fe)", "starting_structure": "a calculated one from the Materials Project"}, "ground_state": {"method": "r²SCAN+U", "program": "dft", "energy_above_hull_meV_per_atom": 21, "magnetic_order": "ferromagnetic", "kind_of_order_is_decided_in_this_method": false}, "notes_on_the_results": {"notes": ["Where the asymmetry is near 1, Vzz's sign and axis say little.", "The remaining notes are on the crystal's structure and ground state.", "The magnetic order is undecided, since the lowest states are too close to rank with confidence.", "The gap depends on the order: in r²SCAN+U and on the same k-points, another state, with opposed spins and no net moment, has a gap that is 0.11 eV wider."]}, "run_times": {"this_property": ["r²SCAN+U single point with electric field gradients (22 atoms, 150 k-points, spin-polarised): 24 s on 16 vCPUs (AMD EPYC)."]}}